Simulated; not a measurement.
{"formula": "IrTe6Br3", "space_group": "R-3c", "property": "point defect", "of": {"defect": "O on Br's site"}, "method": {"name": "HSE06 supercell at one k-point, with the atoms held where r²SCAN+rVV10 left them after a search in PBEsol, and corrected for its size", "program": "VASP 6.6.1, with our DFT code for the band gap and the permittivities, and pydefect 0.10.1 for the correction", "known_error": "Only two deep acceptors' levels were checked, which were 0.06 and 0.13 eV deeper than measured; it binds localised holes less deeply than our study in r²SCAN, by up to 2 eV in the widest gaps."}, "notes": ["Charges from +1 to −1 were calculated, in a supercell of 60 atoms whose images lie 9.8 Å apart. There, at one mean-value k-point, away from Γ, VASP relaxed nine defect structures with PBEsol, and then, with r²SCAN+rVV10, the best at each charge that the defect held. A relaxation stops, often at its first step in the second functional, once it is predicted to gain under 4 meV more in the first or 8 meV in the second, and that gain is counted. One that runs out of steps may have up to 50 meV left. The size correction (after Kumagai and Oba) uses a static permittivity of 13 to 44 by axis.", "Only the nearest neighbours are listed, so longer bonds may be left out.", "The remaining notes are on the crystal's structure and ground state.", "In our tests on compounds of Rh, Ir, Pd, Pt or Au with oxygen or a halogen, the gap in r²SCAN+rVV10 was typically 30 to 50% narrower than HSE06's, which may itself be too wide.", "With spin–orbit coupling a gap in r²SCAN+rVV10 is usually too narrow, so it needn't be nearer the real one than the gap without."], "caution": "Some of these results are doubtful; see the notes after them.", "values": {"host_band_gap_eV": 1.67, "stable_charges": [0, -1], "further_charges_may_be_stable": true, "transition_levels": [{"charges": "0/-1", "above_valence_band_eV": 0.45, "below_conduction_band_eV": 1.22}]}, "structure": {"cell": {"a": 14.773, "c": 9.832}, "sites": [["Ir", "6a", 0, 0, 0.25], ["Te", "36f", 0.0746, 0.1715, 0.0951], ["Br", "18e", 0.7296, 0, 0.25]], "relaxed_in": "r²SCAN+rVV10", "starting_structure": "a calculated one from the Materials Project"}, "ground_state": {"method": "r²SCAN+rVV10", "program": "our DFT code", "energy_above_hull_meV_per_atom": 0, "magnetic_order": "none"}, "notes_on_the_results": {"notes": ["VASP then ran HSE06 on three of the defect's structures and on the perfect cell, with the atoms held. Those are the states that were stable in r²SCAN or might become so, and the hybrid hasn't tested any other charge. The valence-band top is the perfect cell's highest level, moved by r²SCAN's step from its k-point to the true top, and the gap of 1.7 eV is HSE06's by our DFT code. These values leave out spin–orbit coupling, which narrows the ground state's gap by 0.32 eV.", "As the Fermi level rises through the gap, the defect's charge goes from 0 to −1. (0/−1) lies 0.45 eV above the valence-band top and 1.22 eV below the conduction-band bottom. No positive state was found to be stable in the gap (but no starting structure put a second hole into the first one's distortion).", "Counting from the valence-band top, the study from r²SCAN+rVV10's energies, in the same gap, has (0/−1) at 0.55 eV. That study's energy at a charge of 0 isn't plain r²SCAN's, whose self-interaction tends to spread a carrier. The trapped hole's energy is taken from its orbital, as calculated in the same structure without that carrier.", "At a charge of −1, it has 2 Te at 2.07 Å, where Br had 2 Te at 2.93 Å, and lies 0.7 Å off the site. At a charge of 0, with one unpaired electron and 51% of the atoms' spin on one Te, it has 2 Te at 1.97 to 2.11 Å, where Br had 2 Te at 2.93 Å, and lies 0.7 Å off the site.", "With self-interaction taken out, the study in r²SCAN traps a hole 0.55 eV from the valence-band top, at a charge of 0. Methods can differ by half an eV or more on such a carrier, even on one structure.", "These further numbers aren't settled. Another state at a charge of 0 isn't counted, since a carrier has a wide orbital, which in so small a cell gains too much by exchange with itself. If it is counted, then by HSE06's own states, at 0 and −1, (0/−1) lies 0.49 eV above the valence-band top. The energy of so spread a hole depends on the cell. At its one k-point, the perfect crystal's highest filled level lies 0.12 eV below the valence-band top, and the hole gains up to 0.07 eV by exchange with itself.", "The remaining notes are on the crystal's structure and ground state.", "The ground state's band edges weren't searched for again with spin–orbit coupling, so its gap with that may be too wide."]}, "run_times": {"this_property": ["Our DFT code, r²SCAN single point, 2 runs (20 atoms): 15 s (3×3×3 k-mesh) and 26 s (4×4×4 k-mesh) on 4 vCPUs (AMD EPYC).", "Our DFT code, r²SCAN single point with band energies, 2 runs (20 atoms, 3×3×3 k-mesh): 13 s (bands at 21 k-points) and 18 s (bands at 37 k-points) on 16 vCPUs (AMD EPYC).", "Our DFT code, r²SCAN single point with band energies (20 atoms, 28 k-points, bands at 4 k-points): 24 s on 4 vCPUs (AMD EPYC).", "Our DFT code, HSE06 single point with band energies (20 atoms, 3×3×3 k-mesh, bands at 2 k-points): 3.2 min on 16 vCPUs (AMD EPYC).", "Our DFT code, r²SCAN DFPT Γ-point phonons, permittivity and Born charges with their ground state (20 atoms, 54 k-points, further k-points of its own for the field's response): 4.2 min on 16 vCPUs (AMD EPYC).", "Our DFT code, r²SCAN DFPT Γ-point phonons with their ground state (20 atoms, 175 k-points): 4.8 min on 16 vCPUs (AMD EPYC).", "pydefect, finite-size charge corrections, 32 runs: 2 to 7 s each on 4 vCPUs (AMD EPYC), summing to 2.3 min.", "Its runs, timed or not, include those on the perfect crystal, and the semilocal search for the defect's structures."]}}